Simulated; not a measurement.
{"formula": "Mg2In", "space_group": "Immm", "property": "orbital make-up of the electronic states", "method": {"name": "r²SCAN, with Löwdin's projections of the states", "program": "our DFT code", "known_error": "In our tests on 61 crystals, our DFT code and VASP agreed within 0.05 eV on a centre and 1 point on a share nine times in ten, but another choice of orbitals often changes a share by 10 to 60% of itself, and typically moves a centre by 0.1 eV, or by 0.3 for an early metal's d and 0.7 for a metal's p."}, "notes": ["Our DFT code projects the states on free atoms' orbitals, made orthogonal by Löwdin's method, and our own script averages over energy, so counts and shares are approximate.", "A shell's centre is the mean energy of the middle 80% of its filled states, over all its element's atoms, and its marks are the means around their 10% and 90% points. Its count includes its share of the bonds, so a formally empty shell has one too.", "Energies are from the Fermi level, and states are counted down to −17 eV. A shell may have gaps between its marks, so its centre is a mean and needn't be a level. Weight in a distant band can pull a mark far out, and the centre too.", "Densities of states are of both spins, and are converged to about 5%, except beside narrow peaks and in dips. Those at the Fermi level are averaged over about 0.1 eV, so beside a steep edge they take in its tail.", "These states are calculated without spin–orbit coupling, which would split In 5p."], "caution": "Some of these results are doubtful; see the notes after them.", "values": {"filled_shells": {"In 5s": {"electrons_per_atom": 1.6, "centre_eV": -5.57, "lower_mark_eV": -8.1, "upper_mark_eV": -1.6}, "In 5p": {"electrons_per_atom": 3.3, "centre_eV": -2.82, "lower_mark_eV": -5.9, "upper_mark_eV": -0.7}}, "states_at_the_fermi_level_per_eV_per_atom": 0.32, "mean_states_per_eV_per_atom_in_ranges_from_the_fermi_level": {"−1.5 to 0 eV": 0.36, "−0.3 to 0 eV": 0.3, "0 to 0.3 eV": 0.36, "0 to 1.5 eV": 0.41}, "shares_at_the_fermi_level_percent": {"In 5p": 36, "In 5s": 9, "the rest": 54}, "states_at_the_fermi_level_per_eV_per_atom_of_its_element": {"In 5s": 0.089, "In 5p": 0.35}}, "structure": {"cell": {"a": 3.253, "b": 4.452, "c": 9.351}, "sites": [["Mg", "4i", 0, 0, 0.335], ["In", "2a", 0, 0, 0]], "relaxed_in": "r²SCAN", "starting_structure": "a calculated one from the Alexandria database"}, "ground_state": {"method": "r²SCAN", "program": "our DFT code", "energy_above_hull_meV_per_atom": 21, "magnetic_order": "none"}, "notes_on_the_results": {"notes": ["Within 1.5 eV of the Fermi level the density of states, per eV and atom and averaged over about 0.1 eV, is highest (0.45) at +1.20 eV. Within 1.5 eV of the Fermi level it is lowest (0.29) at −0.20 eV.", "The rest of the states lies in shells that aren't named, such as most elements' outer s, or in no orbital, as between the atoms. At the Fermi level it is so large that the named shells are a poor description. Most metals' empty p shells aren't projected on, so their neighbours' counts and shares take in part of that weight.", "The remaining notes are on the crystal's structure and ground state.", "The crystal's relaxation began in space group C2/m with 3 atoms in the primitive cell, and ended within 0.03 Å of the higher symmetry of space group Immm.", "The crystal lies 21 meV per atom above another structure of this formula, one from the Materials Project in space group P-62m."]}, "run_times": {"this_property": ["Our DFT code, r²SCAN single point with density of states (3 atoms, 12×12×12 k-mesh, 21×21×21 k-mesh for the density of states): 10 s on 16 vCPUs (AMD EPYC)."]}}